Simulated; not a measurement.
{"material": "Pb(001) on TaN(10−10) (tungsten carbide structure)", "family": "metal films on conducting carbides and nitrides", "design": {"metal": "Pb(001)", "substrate": "theta-TaN(10-10)"}, "interface": "Pb(001) on TaN(10−10) (tungsten carbide structure)", "metal_structure": "fcc", "model": "A clean film on a clean face, at 0 K. It is strained to a common cell with at least six of its atoms to a layer, and never to a smaller one or a multiple of that, even where the two lattices match, so it usually meets the face at many different sites. The work of adhesion is the work to part them, or twice the metal's surface energy if that is less. The contact angle follows from it by the Young–Dupré equation.", "method": "r²SCAN+rVV10 with PAW at 450 eV, in the DFT code. The learned potential PET-MAD searched for the face's reconstruction and the film's placing, and DFT relaxed the lowest that it found, with the ceramic's lower half held and the film's outer layers rigid. There is no dipole correction. Each material's crystal and surface energy, and an insulator's band edges, were calculated once beforehand, and aren't among this design's timed runs.", "check_against_measurements": {"summary": "The work of adhesion was compared with published wetting, mostly read at second hand (Samsonov 1980, Xiao 1996, Nicholas 1998, Frage 2002, and others). Nearly all is of liquid drops, whose works were divided by 0.78, the median ratio of the liquids' measured tensions to the calculated surface energies. Only six pairs on these crystals were scored, too few for a verdict. Changes between Ag, Cu, Co and Ni on TiN were 0.89 J/m² off, against 1.68 for predicting none. The one change of substrate was 2.7 J/m² off, against a single doubtful angle for Co on ZrN, so the least change is supported only for a change of metal. On TiN and TiC, Ag, Cu, Co and Sn came out 0.5 to 1.2 J/m² too high. Pairs that reacted in the laboratory or were disputed were left out, though some are allowed here, such as Co on TiC. The angle was not scored, and the height is unchecked. Those six are all on the rock salt structure. Two that were found later, Cu on Mo₂C and Ag on Ti₂SnC, were missed by 0.1 and 0.2 J/m². The second was calculated to wet fully, so its value is just twice silver's surface energy. The other structures are unchecked, as are films of Sb, Bi and compounds.", "properties": {"work of adhesion": {"bar": "missed, with an error in a change of 1.30 J/m² where at most 0.45 was allowed, on 4 independent changes where 8 were needed", "least_change_taken_as_resolved": "1.5 J/m²"}}}, "work_of_adhesion_J_per_m2": 0.78, "work_to_part_J_per_m2": 0.78, "work_to_part_before_sides_relax_J_per_m2": 0.93, "work_to_part_by_PET_MAD_J_per_m2": 0.36, "given_back_as_sides_relax_J_per_m2": {"film": 0.09, "ceramic": 0.06}, "contact_angle_degrees": 48, "metal_surface_energy_J_per_m2": 0.47, "ceramic_surface_energy_mean_of_both_faces_J_per_m2": 2.44, "first_layer_above_highest_ceramic_atom_angstrom": 2.55, "first_layer_to_nearest_ceramic_atom": {"Pb–Ta": {"least_angstrom": 3.39, "mean_angstrom": 3.51, "film_atoms": 9, "film_atoms_near_the_least": 8, "near_means_within_angstrom": 0.35}, "Pb–N": {"least_angstrom": 2.52, "mean_angstrom": 2.69, "film_atoms": 9, "film_atoms_near_the_least": 9, "near_means_within_angstrom": 0.35}}, "in_the_top_angstrom_of_a_cell_of_the_bare_face": "1 N and 1 Ta", "area_angstrom2": 109.7, "film_principal_strains": [0.0052, -0.0119], "angle_as_laid_between_film_shortest_in_plane_bond_and_face_shortest_repeat_degrees": 34.1, "k_mesh": [3, 3, 1], "crystals": ["TaN is indexed in P-6m2, with a = 2.930 Å, c = 2.880 Å, as DFT relaxed it. It started from the Crystallography Open Database's entry 1538016, which PET-MAD relaxed first."], "structure_relaxed_by_PET_MAD": {"cell_angstrom": [[5.86, -8.64, 0.0], [8.789, 5.76, 0.0], [0.0, 0.0, 29.862]], "elements": ["Ta", "Ta", "Ta", "Ta", "Ta", "Ta", "Ta", "Ta", "Ta", "Ta", "Ta", "Ta", "Ta", "N", "N", "N", "N", "N", "N", "N", "N", "N", "N", "N", "N", "N", "Ta", "Ta", "Ta", "Ta", "Ta", "Ta", "Ta", "Ta", "Ta", "Ta", "Ta", "Ta", "Ta", "N", "N", "N", "N", "N", "N", "N", "N", "N", "N", "N", "N", "N", "Ta", "Ta", "Ta", "Ta", "Ta", "Ta", "Ta", "Ta", "Ta", "Ta", "Ta", "Ta", "Ta", "N", "N", "N", "N", "N", "N", "N", "N", "N", "N", "N", "N", "N", "Ta", "Ta", "Ta", "Ta", "Ta", "Ta", "Ta", "Ta", "Ta", "Ta", "Ta", "Ta", "Ta", "N", "N", "N", "N", "N", "N", "N", "N", "N", "N", "N", "N", "N", "Pb", "Pb", "Pb", "Pb", "Pb", "Pb", "Pb", "Pb", "Pb", "Pb", "Pb", "Pb", "Pb", "Pb", "Pb", "Pb", "Pb", "Pb", "Pb", "Pb", "Pb", "Pb", "Pb", "Pb", "Pb", "Pb", "Pb", "Pb", "Pb", "Pb", "Pb", "Pb", "Pb", "Pb", "Pb", "Pb"], "positions_angstrom": [[7.301, -7.217, 5.958], [13.161, -1.457, 5.958], [10.231, -4.337, 5.958], [7.301, -4.337, 5.958], [4.371, -4.337, 5.958], [10.231, 1.423, 5.958], [10.231, -1.457, 5.958], [7.301, -1.457, 5.958], [4.371, -1.457, 5.958], [1.441, -1.457, 5.958], [7.301, 4.303, 5.958], [7.301, 1.423, 5.958], [4.371, 1.423, 5.958], [8.764, -5.778, 5.5], [5.835, -5.778, 5.5], [11.694, -2.898, 5.5], [8.764, -2.898, 5.5], [5.835, -2.898, 5.5], [2.905, -2.898, 5.5], [11.694, -0.018, 5.5], [8.764, -0.018, 5.5], [5.835, -0.018, 5.5], [2.905, -0.018, 5.5], [8.764, 5.742, 5.5], [8.764, 2.862, 5.5], [5.835, 2.862, 5.5], [8.79, -5.761, 8.303], [5.86, -5.761, 8.303], [11.72, -2.881, 8.303], [8.79, -2.881, 8.303], [5.86, -2.881, 8.303], [2.93, -2.881, 8.303], [11.72, -0.001, 8.303], [8.79, -0.001, 8.303], [5.86, -0.001, 8.303], [2.93, -0.001, 8.303], [8.79, 5.759, 8.303], [8.79, 2.879, 8.303], [5.86, 2.879, 8.303], [7.325, -4.32, 9.175], [4.395, -4.32, 9.175], [10.254, -1.44, 9.175], [7.325, -1.44, 9.175], [4.395, -1.44, 9.175], [1.465, -1.44, 9.175], [10.254, 1.44, 9.175], [7.325, 1.44, 9.175], [4.395, 1.44, 9.175], [7.325, -7.2, 9.175], [13.184, -1.44, 9.175], [7.325, 4.32, 9.175], [10.254, -4.32, 9.175], [7.326, -5.761, 10.86], [4.396, -5.76, 10.861], [10.255, -2.88, 10.859], [7.326, -2.88, 10.862], [4.396, -2.882, 10.863], [10.256, 2.879, 10.859], [10.255, -0.001, 10.86], [7.324, -0.002, 10.861], [4.396, -0.001, 10.86], [1.466, -0.0, 10.858], [13.186, -2.881, 10.856], [7.326, 2.879, 10.856], [4.396, 2.879, 10.858], [8.79, -4.322, 11.694], [5.861, -4.32, 11.7], [11.72, -1.442, 11.692], [8.79, -1.441, 11.695], [5.86, -1.445, 11.7], [2.932, -1.443, 11.694], [2.932, -4.324, 11.697], [8.792, 1.437, 11.692], [5.86, 1.438, 11.692], [2.931, 1.438, 11.694], [5.863, -7.204, 11.692], [8.791, 4.317, 11.688], [11.721, -4.322, 11.688], [8.796, -5.751, 13.444], [5.855, -5.772, 13.451], [11.717, -2.882, 13.442], [8.803, -2.884, 13.45], [5.856, -2.88, 13.453], [2.918, -2.879, 13.453], [11.732, -0.006, 13.446], [8.775, 0.004, 13.445], [5.864, 0.008, 13.451], [2.923, -0.014, 13.444], [8.789, 5.761, 13.443], [8.793, 2.88, 13.443], [5.86, 2.878, 13.442], [7.325, -4.317, 14.111], [4.398, -4.326, 14.113], [10.255, -1.438, 14.102], [7.321, -1.442, 14.112], [4.393, -1.449, 14.114], [1.461, -1.439, 14.097], [10.252, 1.432, 14.104], [7.326, 1.44, 14.096], [4.389, 1.44, 14.101], [7.331, -7.207, 14.103], [13.182, -1.444, 14.096], [7.325, 4.317, 14.08], [10.257, -4.325, 14.096], [19.114, -0.782, 16.566], [15.949, -2.206, 16.573], [21.908, 1.385, 16.582], [16.934, 1.908, 16.572], [13.662, 0.502, 16.582], [19.706, 4.148, 16.578], [21.394, -3.51, 16.574], [18.115, -4.898, 16.586], [24.115, -1.379, 16.579], [21.534, -1.055, 19.215], [18.55, -2.888, 19.222], [15.572, -4.751, 19.193], [19.431, 1.727, 19.225], [16.428, -0.122, 19.225], [13.473, -1.97, 19.21], [17.563, 4.647, 19.223], [14.571, 2.816, 18.995], [11.586, 0.975, 19.206], [18.936, -0.556, 21.885], [16.006, -2.476, 21.885], [21.866, 1.364, 21.885], [16.982, 2.324, 21.885], [14.053, 0.404, 21.885], [19.912, 4.244, 21.885], [20.889, -3.436, 21.885], [17.959, -5.356, 21.885], [23.819, -1.516, 21.885], [21.377, -1.036, 24.362], [18.447, -2.956, 24.362], [15.518, -4.876, 24.362], [19.424, 1.844, 24.362], [16.494, -0.076, 24.362], [13.564, -1.996, 24.362], [17.471, 4.724, 24.362], [14.541, 2.804, 24.362], [11.611, 0.884, 24.362]]}, "structure_relaxed_by_DFT": {"cell_angstrom": [[5.86, -8.64, 0.0], [8.789, 5.76, 0.0], [0.0, 0.0, 29.862]], "elements": ["Ta", "Ta", "Ta", "Ta", "Ta", "Ta", "Ta", "Ta", "Ta", "Ta", "Ta", "Ta", "Ta", "N", "N", "N", "N", "N", "N", "N", "N", "N", "N", "N", "N", "N", "Ta", "Ta", "Ta", "Ta", "Ta", "Ta", "Ta", "Ta", "Ta", "Ta", "Ta", "Ta", "Ta", "N", "N", "N", "N", "N", "N", "N", "N", "N", "N", "N", "N", "N", "Ta", "Ta", "Ta", "Ta", "Ta", "Ta", "Ta", "Ta", "Ta", "Ta", "Ta", "Ta", "Ta", "N", "N", "N", "N", "N", "N", "N", "N", "N", "N", "N", "N", "N", "Ta", "Ta", "Ta", "Ta", "Ta", "Ta", "Ta", "Ta", "Ta", "Ta", "Ta", "Ta", "Ta", "N", "N", "N", "N", "N", "N", "N", "N", "N", "N", "N", "N", "N", "Pb", "Pb", "Pb", "Pb", "Pb", "Pb", "Pb", "Pb", "Pb", "Pb", "Pb", "Pb", "Pb", "Pb", "Pb", "Pb", "Pb", "Pb", "Pb", "Pb", "Pb", "Pb", "Pb", "Pb", "Pb", "Pb", "Pb", "Pb", "Pb", "Pb", "Pb", "Pb", "Pb", "Pb", "Pb", "Pb"], "positions_angstrom": [[7.301, -7.217, 5.958], [13.161, -1.457, 5.958], [10.231, -4.337, 5.958], [7.301, -4.337, 5.958], [4.371, -4.337, 5.958], [10.231, 1.423, 5.958], [10.231, -1.457, 5.958], [7.301, -1.457, 5.958], [4.371, -1.457, 5.958], [1.441, -1.457, 5.958], [7.301, 4.303, 5.958], [7.301, 1.423, 5.958], [4.371, 1.423, 5.958], [8.764, -5.778, 5.5], [5.835, -5.778, 5.5], [11.694, -2.898, 5.5], [8.764, -2.898, 5.5], [5.835, -2.898, 5.5], [2.905, -2.898, 5.5], [11.694, -0.018, 5.5], [8.764, -0.018, 5.5], [5.835, -0.018, 5.5], [2.905, -0.018, 5.5], [8.764, 5.742, 5.5], [8.764, 2.862, 5.5], [5.835, 2.862, 5.5], [8.79, -5.761, 8.303], [5.86, -5.761, 8.303], [11.72, -2.881, 8.303], [8.79, -2.881, 8.303], [5.86, -2.881, 8.303], [2.93, -2.881, 8.303], [11.72, -0.001, 8.303], [8.79, -0.001, 8.303], [5.86, -0.001, 8.303], [2.93, -0.001, 8.303], [8.79, 5.759, 8.303], [8.79, 2.879, 8.303], [5.86, 2.879, 8.303], [7.325, -4.32, 9.175], [4.395, -4.32, 9.175], [10.254, -1.44, 9.175], [7.325, -1.44, 9.175], [4.395, -1.44, 9.175], [1.465, -1.44, 9.175], [10.254, 1.44, 9.175], [7.325, 1.44, 9.175], [4.395, 1.44, 9.175], [7.325, -7.2, 9.175], [13.184, -1.44, 9.175], [7.325, 4.32, 9.175], [10.254, -4.32, 9.175], [7.326, -5.76, 10.863], [4.396, -5.76, 10.861], [10.254, -2.88, 10.86], [7.324, -2.88, 10.864], [4.397, -2.881, 10.864], [10.257, 2.88, 10.86], [10.255, -0.0, 10.861], [7.325, -0.0, 10.861], [4.396, -0.0, 10.862], [1.467, -0.0, 10.858], [13.185, -2.88, 10.857], [7.326, 2.879, 10.857], [4.395, 2.88, 10.858], [8.788, -4.32, 11.703], [5.862, -4.319, 11.71], [11.719, -1.439, 11.699], [8.79, -1.44, 11.708], [5.859, -1.442, 11.709], [2.933, -1.441, 11.703], [2.93, -4.321, 11.708], [8.792, 1.439, 11.698], [5.858, 1.439, 11.702], [2.931, 1.44, 11.706], [5.863, -7.199, 11.702], [8.789, 4.32, 11.697], [11.722, -4.32, 11.697], [8.794, -5.752, 13.425], [5.858, -5.766, 13.436], [11.721, -2.88, 13.416], [8.798, -2.882, 13.434], [5.858, -2.88, 13.432], [2.925, -2.879, 13.439], [11.73, -0.001, 13.423], [8.779, 0.003, 13.423], [5.863, 0.005, 13.436], [2.928, -0.01, 13.425], [8.792, 5.761, 13.418], [8.791, 2.88, 13.416], [5.86, 2.88, 13.416], [7.33, -4.316, 14.101], [4.4, -4.33, 14.097], [10.263, -1.442, 14.093], [7.32, -1.434, 14.098], [4.392, -1.446, 14.097], [1.464, -1.435, 14.067], [10.243, 1.439, 14.094], [7.33, 1.441, 14.067], [4.395, 1.45, 14.094], [7.326, -7.213, 14.093], [13.18, -1.44, 14.068], [7.325, 4.32, 14.082], [10.256, -4.324, 14.067], [19.115, -0.784, 16.617], [15.95, -2.195, 16.63], [21.908, 1.418, 16.603], [16.968, 1.947, 16.661], [13.7, 0.451, 16.692], [19.666, 4.164, 16.623], [21.335, -3.48, 16.678], [18.049, -4.972, 16.698], [24.118, -1.382, 16.627], [21.525, -1.025, 19.143], [18.562, -2.894, 19.162], [15.561, -4.749, 19.134], [19.437, 1.748, 19.158], [16.432, -0.116, 19.174], [13.478, -1.972, 19.15], [17.533, 4.652, 19.205], [14.569, 2.809, 18.946], [11.596, 0.981, 19.196], [18.951, -0.55, 21.738], [16.021, -2.47, 21.738], [21.881, 1.37, 21.738], [16.998, 2.33, 21.738], [14.068, 0.41, 21.738], [19.928, 4.25, 21.738], [20.904, -3.43, 21.738], [17.975, -5.35, 21.738], [23.834, -1.51, 21.738], [21.393, -1.03, 24.215], [18.463, -2.95, 24.215], [15.533, -4.87, 24.215], [19.44, 1.85, 24.215], [16.51, -0.07, 24.215], [13.58, -1.99, 24.215], [17.486, 4.73, 24.215], [14.556, 2.81, 24.215], [11.627, 0.89, 24.215]]}, "run_times": ["search of a film's placings with PET-MAD (140 atoms): 107 s on 16 vCPUs (AMD EPYC).", "r²SCAN+rVV10 relaxation of a slab, 5 runs (36 to 140 atoms): 45 to 373 s each on 16 vCPUs (AMD EPYC, Intel Xeon)."]}